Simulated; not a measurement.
{"formula": "Sm2Mo4O15", "space_group": "P-1", "property": "band gap under pressure", "method": {"name": "r²SCAN, from cells of slightly less and more volume with the shape and atoms relaxed, at 0 K", "program": "our DFT code", "known_error": "In our tests of r²SCAN on nine mostly stiff crystals without moments, the gap's dE/d ln V was on average 1.0 eV from the measured one and its dE/dP 7 meV per GPa, though a soft crystal's error per GPa can be many times that; none of those tests used our PAW files with 4f in the core."}, "notes": ["The remaining notes are on the crystal's structure and ground state.", "Sm is calculated as trivalent, with its 4f electrons held in the core, so their moment and levels are left out. Its PAW file is pslibrary's, regenerated with an added f projector that was set by agreement with VASP.", "Sm's empty 4f level may really lie below the conduction band, and narrow the gap.", "The gap in r²SCAN is usually too narrow, unless a real 4f level lies inside it."], "caution": "Some of these results are doubtful; see the notes after them.", "structure": {"cell": {"a": 9.405, "b": 10.972, "c": 11.519, "alpha": 104.34, "beta": 109.47, "gamma": 108.92}, "sites": [["Sm", "2i", 0.2152, 0.5566, 0.5902], ["Sm", "2i", 0.2346, 0.7228, 0.1749], ["Sm", "2i", 0.3351, 0.1593, 0.7985], ["Mo", "2i", 0.0662, 0.3682, 0.2031], ["Mo", "2i", 0.0853, 0.8109, 0.447], ["Mo", "2i", 0.0895, 0.0328, 0.1818], ["Mo", "2i", 0.267, 0.4818, 0.9202], ["Mo", "2i", 0.4156, 0.2766, 0.5188], ["Mo", "2i", 0.4739, 0.0655, 0.1327], ["O", "1a", 0, 0, 0], ["O", "2i", 0.0296, 0.4339, 0.3419], ["O", "2i", 0.0343, 0.6596, 0.4878], ["O", "2i", 0.055, 0.4215, 0.8888], ["O", "2i", 0.0923, 0.0035, 0.8005], ["O", "2i", 0.1029, 0.1999, 0.6667], ["O", "2i", 0.1095, 0.8799, 0.1673], ["O", "2i", 0.119, 0.7126, 0.948], ["O", "2i", 0.1477, 0.245, 0.225], ["O", "2i", 0.1876, 0.9643, 0.5929], ["O", "2i", 0.2187, 0.509, 0.1998], ["O", "2i", 0.2259, 0.8078, 0.378], ["O", "2i", 0.2468, 0.1187, 0.3804], ["O", "2i", 0.2893, 0.5154, 0.784], ["O", "2i", 0.326, 0.1115, 0.1662], ["O", "2i", 0.3344, 0.3547, 0.9466], ["O", "2i", 0.3349, 0.7872, 0.7547], ["O", "2i", 0.3415, 0.4023, 0.548], ["O", "2i", 0.3844, 0.6437, 0.066], ["O", "2i", 0.4111, 0.0565, 0.9596], ["O", "2i", 0.4167, 0.6645, 0.5205], ["O", "2i", 0.452, 0.9261, 0.1944], ["O", "2i", 0.4744, 0.234, 0.6612]], "relaxed_in": "r²SCAN", "starting_structure": "a measured one from the Crystallography Open Database"}, "values": {"gap_slope_with_pressure_meV_per_GPa": null, "gap_slope_with_log_volume_eV": null, "least_direct_gap_slope_with_log_volume_eV": null, "hydrostatic_bulk_modulus_GPa": 61.4}, "ground_state": {"method": "r²SCAN", "program": "our DFT code", "energy_above_hull_meV_per_atom": 0, "band_gap_eV": 2.85, "magnetic_order_without_4f_moments": "none"}, "notes_on_the_results": {"notes": ["With 2% less and more volume (steps of 0.02 in ln V), and the shape and atoms relaxed, the pressure changes by +1.22 and −1.23 GPa, which is a bulk modulus of 61.4 GPa. Each 1% of volume changes a by 0.45%, b by 0.28% and c by 0.30%, and the angles too.", "The r²SCAN gap changes by −14 meV when squeezed and by −3 meV when stretched. Those make no single slope. The squeezed side alone gives a dE/d ln V of 0.71 eV and the stretched side −0.17, and neither counts as a result.", "The least direct gap changes by −4 meV when squeezed and by −4 meV when stretched. Those make no single slope. The squeezed side alone gives a dE/d ln V of 0.19 eV and the stretched side −0.22, and neither counts as a result."]}, "run_times": {"this_property": ["Our DFT code, r²SCAN relaxation in a fixed cell, 9 runs (63 atoms, 48 k-points): from 2.2 min (3 steps) to 6.3 min (7 steps) on 16 vCPUs (Intel Xeon), summing to 35 min.", "Our DFT code, r²SCAN single point with band energies, 3 runs (63 atoms, 12 k-points): from 31 s (bands at 71 k-points) to 96 s (bands at 72 k-points) on 16 vCPUs, summing to 3.2 min.", "Together these used 10 vCPU-hours."]}}